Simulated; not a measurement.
{"formula": "TmTe", "space_group": "Fm-3m", "property": "relaxed structure and ground state", "method": {"name": "PBE0", "program": "dft", "in_general": "The crystal is relaxed with density functional theory in a plane-wave PAW code, using PBE0, a hybrid functional with a quarter of exact exchange, with spin. DFT starts from a learned potential's guess (PET-MAD or PET-OMat) where that lies near the starting structure, and from the starting structure too where the guess goes far. A few collinear magnetic orders are tried wherever a moment survives, and the relaxation keeps the starting symmetry unless such an order lowers it. All this is at 0 K, for perfectly ordered crystals, without zero-point energy, spin–orbit coupling, a Hubbard U or long-range dispersion forces. Here r²SCAN relaxes each crystal first and searches its magnetic orders. PBE0 then relaxes it again on a coarser k-mesh, and its energy is corrected to the usual mesh by the change that r²SCAN shows between the two. In HSE06, where we tested it, that leaves an error of about 2 meV per atom in an insulator, and up to 20 in a metal. Where both functionals give a crystal no moments and a gap of over 0.15 eV, and r²SCAN shows that the coarser mesh displaces its structure, that is corrected in the same way.", "caveats": ["The formation energy may be measured from another state of elemental Tm than the real one, which is trivalent (Temmerman et al., arXiv:cond-mat/0610263). With 4f in the valence, our tests mostly made that metal partly or wholly divalent.", "Spin–orbit coupling, which is left out, may narrow this gap. In our tests on 257 tellurides, pooled over methods from PBE and r²SCAN to hybrids and G₀W₀, it took 0.2 eV off the gap in the median, and up to 0.6.", "Its ground states have the 4f electrons of Tm in the valence, without multiplets, so a moment is a spin moment alone. The real Tm²⁺ ion also has a larger orbital moment."]}, "notes": ["The formation energy may be measured from another state of elemental Tm than the real one, which is trivalent (Temmerman et al., arXiv:cond-mat/0610263). With 4f in the valence, our tests mostly made that metal partly or wholly divalent."], "caution": "Some of these results are doubtful; see the notes after them.", "values": {"volume_Å3_per_atom": 32.98, "density_g_per_cm3": 7.46, "formation_energy_eV_per_atom": -1.823, "band_gap_eV": 1.48, "least_direct_gap_eV": 1.48, "magnetic_order": "antiferromagnetic", "net_spin_moment_μB_per_formula_unit": 0.0, "largest_atomic_spin_moment_μB": 1.02}, "structure": {"cell": {"a": 6.414}, "sites": [["Tm", "4a", 0, 0, 0], ["Te", "4b", 0.5, 0.5, 0.5]], "relaxed_in": "PBE0", "starting_structure": "a measured one from the Crystallography Open Database", "before_relaxation": {"space_group": "Fm-3m", "cell": {"a": 6.338}, "sites": [["Tm", "4a", 0, 0, 0], ["Te", "4b", 0.5, 0.5, 0.5]]}}, "measured": ["Measured at an unlisted temperature: a = 6.338 Å (Abdusalyamova et al., Journal of Alloys and Compounds 205, 107, 1994; COD 1539394). The relaxed volume is 3.6% larger."], "notes_on_the_results": {"notes": ["Relaxed TmTe: space group Fm-3m, 2 atoms in the primitive cell, 32.98 Å³ per atom, 7.46 g/cm³", "Neighbours: Tm has 6 Te at 3.21 Å [TmTe₆ octahedron]. Te has 6 Tm at 3.21 Å.", "DFT ends in this structure both from the starting structure and from a learned potential's guess.", "Formation energy: −1.823 eV per atom, from hcp Tm (space group P6_3/mmc, ferromagnetic in the lowest state that our search found in PBE0) and trigonal Te (space group P3_121).", "Tm's 4f electrons are in the valence, without spin–orbit coupling or multiplets, so its moment is a spin moment alone. The real Tm²⁺ ion also has a larger orbital moment.", "Magnetism: antiferromagnetic, with no net moment. Spins are opposed in half of the Tm–Tm pairs at 4.54 Å and in 2/3 at 6.41 Å. The spins form (110) layers 2.3 Å apart, two up and two down. The pairs that Te bridges at over 140° are Tm–Te–Tm at 6.41 Å (180°), 2/3 opposed. The moments within atomic spheres, whose radii are about 0.4 of each atom's shortest bond and so grow with it, are Tm ±1.02 μB. r²SCAN searched the magnetic orders from 14 collinear starts, and its best with opposed spins was then relaxed in PBE0, as were parallel spins. In PBE0 it lies 0.1 meV per Tm below them, which is too little to rank them. r²SCAN ranked the orders without a gap, which changes the couplings, so an order that wasn't tried in PBE0 may lie lower. In r²SCAN itself, the best order with opposed spins lies 4.8 meV per Tm below parallel spins.", "PBE0 began from r²SCAN's result, and ran on a coarser k-mesh. r²SCAN makes this crystal a metal, unlike PBE0, so it can't correct the energy for that mesh, which may leave it off by a few meV per atom.", "r²SCAN had relaxed the crystal to 30.60 Å³ per atom.", "Band gap (PBE0): 1.48 eV, direct. That is in the zone of the magnetic cell, which is 4 times as large as the crystal's primitive cell and folds its bands. Spin–orbit coupling, which is left out, may narrow this gap. In our tests on 257 tellurides, pooled over methods from PBE and r²SCAN to hybrids and G₀W₀, it took 0.2 eV off the gap in the median, and up to 0.6. On this structure r²SCAN has no gap."]}, "run_times": {"this_calculation": ["The learned potential PET-OMat, first guess at the structure, which DFT may not use (2 atoms): 6 s on 4 vCPUs (AMD EPYC).", "r²SCAN single point, 20 runs: from 4 s (2 atoms, 6×6×6 k-mesh, spin-polarised, light settings) to 5.8 min (4 atoms, 512 k-points, spin-polarised, light settings) on 4 vCPUs, summing to 16 min.", "r²SCAN single point, 2 runs (8 atoms, spin-polarised): 31 s (320 k-points) and 3.3 min (864 k-points) on 16 vCPUs.", "r²SCAN relaxation, 4 runs (2 atoms, spin-polarised): from 25 s (8×8×8 k-mesh, 4 steps) to 2.7 min (12×12×12 k-mesh, 7 steps) on 4 vCPUs (Intel Xeon), summing to 5.2 min.", "r²SCAN relaxation (4 atoms, 1,728 k-points, spin-polarised, 4 steps): 2.6 min on 16 vCPUs (Intel Xeon).", "r²SCAN+U single point, 11 runs: from 5 s (2 atoms, 5×5×5 k-mesh, spin-polarised) to 1.9 min (8 atoms, 256 k-points, spin-polarised, light settings) on 4 vCPUs (Intel Xeon), summing to 4.8 min.", "r²SCAN+U single point (4 atoms, 1,728 k-points, spin-polarised): 46 s on 16 vCPUs (Intel Xeon).", "r²SCAN+U search for the lowest filling of the orbitals, 2 runs (spin-polarised, light settings): 21 s (4 atoms, 25 k-points) and 46 s (2 atoms, 4×4×4 k-mesh) on 4 vCPUs (Intel Xeon).", "PBE0 single point, 2 runs (8 atoms, 128 k-points, spin-polarised): 8.9 to 13 min each on 32 vCPUs (Intel Xeon).", "PBE0 single point, 3 runs (spin-polarised): from 89 s (2 atoms, 8×8×8 k-mesh) to 9.7 min (8 atoms, 72 k-points) on 16 vCPUs, summing to 13 min.", "PBEsol+U single point, 6 runs (spin-polarised): from 4 s (2 atoms, 4×4×4 k-mesh) to 18 s (8 atoms, 18 k-points) on 4 vCPUs (Intel Xeon), summing to 54 s.", "PBEsol+U search for the lowest filling of the orbitals, 2 runs (spin-polarised, light settings): 5 s (2 atoms, 4×4×4 k-mesh) and 80 s (8 atoms, 18 k-points) on 4 vCPUs (Intel Xeon).", "PBE0 relaxation, 2 runs (8 atoms, 128 k-points, spin-polarised, 5 steps): 12 to 39 min each on 32 vCPUs.", "PBE0 relaxation (2 atoms, 8×8×8 k-mesh, spin-polarised, 4 steps): 2.4 min on 16 vCPUs (AMD EPYC).", "r²SCAN single point with band energies (8 atoms, 320 k-points, bands at 170 k-points, spin-polarised): 68 s on 16 vCPUs (Intel Xeon).", "PBE0 single point with band energies (8 atoms, 72 k-points, bands at 9 k-points, spin-polarised): 12 min on 16 vCPUs (AMD EPYC).", "Together these used 50 vCPU-hours."]}}